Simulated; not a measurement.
{"formula": "SrCN2", "space_group": "R-3m", "property": "relaxed structure and ground state", "method": {"name": "r²SCAN0", "program": "dft", "in_general": "The crystal is relaxed with density functional theory in a plane-wave PAW code, using r²SCAN0, a hybrid of r²SCAN with a quarter of exact exchange, with spin. DFT starts from a learned potential's guess (PET-MAD or PET-OMat) where that lies near the starting structure, and from the starting structure too where the guess goes far. A few collinear magnetic orders are tried wherever a moment survives, and the relaxation keeps the starting symmetry unless such an order lowers it. All this is at 0 K, for perfectly ordered crystals, without zero-point energy, spin–orbit coupling, a Hubbard U or long-range dispersion forces. Here r²SCAN relaxes each crystal first and searches its magnetic orders. r²SCAN0 then relaxes it again on a coarser k-mesh, and its energy is corrected to the usual mesh by the change that r²SCAN shows between the two. In HSE06, where we tested it, that leaves an error of about 2 meV per atom in an insulator, and up to 20 in a metal. Where both functionals give a crystal no moments and a gap of over 0.15 eV, and r²SCAN shows that the coarser mesh displaces its structure, that is corrected in the same way."}, "values": {"volume_Å3_per_atom": 17.07, "density_g_per_cm3": 3.1, "formation_energy_eV_per_atom": -0.972, "band_gap_eV": 5.23, "least_direct_gap_eV": 6.23, "magnetic_order": "none"}, "structure": {"cell": {"a": 3.967, "c": 15.034}, "sites": [["Sr", "3a", 0, 0, 0], ["C", "3b", 0, 0, 0.5], ["N", "6c", 0, 0, 0.4188]], "relaxed_in": "r²SCAN0", "starting_structure": "a measured one from the Crystallography Open Database", "before_relaxation": {"space_group": "R-3m", "cell": {"a": 3.973, "c": 15.028}, "sites": [["Sr", "3a", 0, 0, 0], ["C", "3b", 0, 0, 0.5], ["N", "6c", 0, 0, 0.418]]}}, "measured": ["Measured at an unlisted temperature: a = 3.973 Å and c = 15.028 Å (Liao and Dronskowski, Acta Crystallographica E, 2004; COD 2204347). The relaxed volume is 0.3% smaller. In the measured cell, the relaxed fractional coordinates put every atom within 0.02 Å of its measured place."], "notes_on_the_results": {"notes": ["Relaxed SrCN₂: space group R-3m, 4 atoms in the primitive cell, 17.07 Å³ per atom, 3.10 g/cm³", "Neighbours: Sr has 6 N at 2.63 Å [SrN₆ octahedron, angles 82 to 98°]. C has 2 N at 1.22 Å (180° apart). N has 1 C at 1.22 Å and 3 Sr at 2.63 Å. The shortest Sr–Sr distance is 3.97 Å.", "Formation energy: −0.972 eV per atom, from fcc Sr (space group Fm-3m, ferromagnetic in the lowest state that our search found in r²SCAN0, unlike the real metal), graphite (space group P6_3/mmc) and N₂ molecules.", "Magnetism: no moments.", "r²SCAN had relaxed the crystal to 17.19 Å³ per atom.", "Band gap (r²SCAN0): 5.23 eV, indirect, from the zone-boundary point k = (0, 0, 1.5) to Γ. The least direct gap is 6.23 eV, at a point near k = (0.02, 0, 0.67). On this structure r²SCAN's gap is 3.54 eV, and its least direct gap is 4.50 eV. Here k is in the reciprocal axes of the conventional cell."]}, "run_times": {"this_calculation": ["r²SCAN single point, 4 runs (4 atoms): from 3 s to 5 s (both of those: 675 k-points) on 4 vCPUs, summing to 16 s.", "r²SCAN relaxation (4 atoms, 196 k-points, 6 steps): 7 s on 4 vCPUs (Intel Xeon 6975P-C).", "r²SCAN0 relaxation (4 atoms, 49 k-points, 5 steps): 5 s on 16 vCPUs (AMD EPYC).", "r²SCAN single point with band energies, 3 runs (4 atoms, 196 k-points): from 3 s (bands at 13 k-points) to 5 s (bands at 99 k-points) on 4 vCPUs (AMD EPYC), summing to 11 s.", "r²SCAN0 single point with band energies (4 atoms, 108 k-points, bands at 2 k-points): 5 s on 16 vCPUs (AMD EPYC).", "Together these used 4.9 vCPU-minutes."]}}